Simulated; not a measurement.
{"formula": "Ba2HfVO6", "space_group": "I4/mmm", "property": "magnetic ordering temperature, exchange couplings and magnons", "method": {"name": "r²SCAN+U (U = 1 eV on V) fit to collinear orders' energies, with a classical Monte Carlo", "program": "The DFT code and UppASD 6.0.2", "known_error": "On oxides and fluorides with a U it was mostly too low, and came within a quarter of the measured ordering temperature for 7 of 9 in our first test but only 1 of 11 in a second, where it gave 0.1 to 2 times the measured one, and it was far too high for a ferromagnetic iodide."}, "notes": ["The couplings are from the energies of collinear orders, with the relaxed crystal held. 14 runs were made, in cells of up to 40 atoms. The k-meshes have 32 to 72 points.", "The Curie–Weiss temperature is much rougher than an ordering temperature, and can have the wrong sign where couplings compete.", "A coupling's neighbours are the number of such pairs that an atom of its first site has, on average.", "With the same couplings, quantum spins S would have mean-field and Curie–Weiss temperatures (S + 1)/S times as large as these classical ones.", "With a U the couplings and magnons may still be too strong. Classical spins order too low, which can hide that in the temperature.", "The values leave out spin–orbit coupling.", "The remaining notes are on the crystal's structure and ground state.", "r²SCAN+U can choose the wrong magnetic order, or give one to a crystal that really has none.", "A U can give moments to a compound with one d electron that really has none, as it does the metal SrVO₃, and VO₂, whose ions really pair."], "caution": "Some of these results are doubtful; see the notes after them.", "structure": {"cell": {"a": 5.791, "c": 7.991}, "sites": [["Ba", "4d", 0, 0.5, 0.25], ["Hf", "2a", 0, 0, 0], ["V", "2b", 0, 0, 0.5], ["O", "4e", 0, 0, 0.2649], ["O", "8h", 0.2538, 0.2538, 0]], "relaxed_in": "r²SCAN+U (U = 1 eV on V)", "starting_structure": "a calculated one from the Alexandria database"}, "values": {"neel_temperature_K": 15, "mean_field_temperature_K": 38, "curie_weiss_temperature_K": -40, "model_keeps_the_order": true, "magnon_bandwidth_meV": 20, "fastest_magnon_speed_km_per_s": 12, "mean_spins_with_what_they_induce_μB": {"V": 1.0}, "chief_couplings": [{"pair": "V–V", "distance_Å": 5.72, "neighbours": 8, "spins": "half opposed", "J_meV": 0.04}, {"pair": "V–V", "distance_Å": 5.79, "neighbours": 4, "spins": "opposed", "J_meV": -2.58}, {"pair": "V–V", "distance_Å": 8.19, "neighbours": 4, "spins": "parallel", "J_meV": -0.1}]}, "ground_state": {"method": "r²SCAN+U", "program": "dft", "energy_above_hull_meV_per_atom": 45, "magnetic_order": "antiferromagnetic"}, "notes_on_the_results": {"notes": ["They are fitted to E = −Σ J e·e over pairs of unit vectors, so a positive J favours parallel spins. There are 4 couplings, out to 8.2 Å, which take in those of longer bonds. Of the couplings, 1 is too small to tell from none, and taken as none. The fit misses the energies by 0.02 meV per spin, where those energies span 10 meV per spin.", "All of one atom's couplings add up to: V +9.93 meV. In such a sum each counts as positive where it favours this order. In the model, parallel spins lie 10 meV per spin above this order, with the structure held.", "In the model this order is stable against every small turn, so no spiral, canting or other order lies lower.", "In one direction its order has next to no stiffness, since its layers or chains are hardly coupled or since couplings cancel, and a lone layer or chain of such spins never quite orders. So the Monte Carlo's figure is only an estimate: the temperature at which the order spreads across the finite sample that was simulated, or across one of its layers. Whether and where the real crystal orders would depend on its anisotropy and on quantum fluctuations, which are left out.", "The magnons are from linear spin-wave theory without anisotropy. The long waves' speed in the slowest direction couldn't be settled.", "The remaining notes are on the crystal's structure and ground state.", "The lowest calculated mixture of competing phases rests on the fitted energy of V, with which that metal's compounds are usually off by 0.1 eV for each of its atoms, and seldom by over 0.3. Alloys and other metal-rich compounds of V are left out in r²SCAN+U, and one of them might lower the mixture."]}, "run_times": {"this_property": ["r²SCAN+U single point, 4 runs (20 atoms, spin-polarised): from 24 s (64 k-points) to 30 s (72 k-points) on 4 vCPUs (AMD EPYC), summing to 1.8 min.", "r²SCAN+U single point, 10 runs (spin-polarised): from 13 s (20 atoms, 64 k-points) to 28 s (40 atoms, 32 k-points) on 16 vCPUs, summing to 3.4 min.", "UppASD, classical Heisenberg Monte Carlo temperature scan with the model's ground state and spin waves (2 spins and 16 couplings per cell, supercells of some thousands of spins): 90 s on 16 vCPUs (Intel Xeon).", "Together these used 85 vCPU-minutes."]}}